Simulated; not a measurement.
{"material": "amorphous Al₄₈Zr₃₁La₂₁ oxynitride with 13% N", "nominal_atomic_percent": {"Al": 18.79, "La": 8.22, "N": 7.91, "O": 52.94, "Zr": 12.14}, "how_its_cells_were_made": "The learned potential PET-MAD-S 1.6 cooled 6 melts of about 101 atoms (starting temperature 3800 to 4300 K) at 84 to 94 K/ps, with its pressure corrected to DFT's, to 45% of their starting temperature, and then to 300 K in a few ps. VASP, in r²SCAN+rVV10 without spin, then relaxed each glass's atoms and volume at 0 K. Springs kept the hot anions from pairing. So fast a quench leaves more disorder than a real glass has, and the composition may really crystallise or unmix.", "cell": "Number 5 of 6. One cell's values scatter about the glass's.", "atoms_in_the_cell": {"Al": 20, "La": 8, "N": 8, "O": 54, "Zr": 12}, "structure": {"method": "A learned potential's quench, last relaxed in r²SCAN+rVV10 by our DFT code.", "cubic_cell_side_angstrom": 10.982, "positions_angstrom": {"Al": [[2.94, 0.17, 10.63], [4.51, 8.23, 10.23], [10.55, 4.98, 0.88], [2.64, 4.52, 6.77], [4.58, 6.76, 2.94], [4.13, 9.77, 2.23], [10.05, 8.03, 8.17], [4.38, 5.84, 8.67], [9.01, 3.13, 5.84], [1.19, 6.75, 5.94], [5.49, 5.91, 6.02], [3.17, 5.57, 0.47], [3.98, 8.33, 7.11], [6.63, 7.64, 8.22], [7.93, 5.74, 9.35], [1.64, 2.89, 0.06], [2.08, 9.85, 6.27], [6.21, 6.07, 0.76], [10.51, 6.2, 3.11], [1.96, 6.64, 9.16]], "La": [[7.18, 4.58, 3.41], [4.7, 1.1, 4.65], [8.04, 8.68, 0.69], [8.36, 2.22, 10.79], [8.18, 0.17, 6.93], [10.87, 3.6, 8.25], [6.21, 3.24, 8.02], [6.52, 8.7, 4.37]], "N": [[5.67, 7.7, 6.64], [9.9, 4.6, 6.41], [1.41, 10.23, 0.07], [7.13, 10.88, 0.73], [8.43, 7.11, 8.21], [3.6, 7.58, 8.77], [4.39, 4.89, 7.09], [0.43, 4.7, 2.51]], "O": [[2.1, 5.27, 5.19], [2.39, 8.06, 6.2], [10.68, 0.56, 3.6], [10.28, 6.73, 1.32], [10.68, 7.34, 6.69], [4.17, 9.48, 0.45], [1.56, 5.71, 7.62], [6.14, 8.73, 9.6], [2.97, 3.75, 0.88], [0.17, 9.13, 2.28], [4.15, 8.37, 3.27], [8.9, 3.04, 4.11], [1.92, 6.8, 0.07], [3.83, 10.04, 6.74], [9.18, 3.97, 1.35], [10.08, 1.77, 6.47], [0.51, 10.02, 5.4], [7.14, 5.25, 5.92], [6.3, 2.2, 2.79], [0.83, 1.95, 1.33], [5.17, 5.86, 4.31], [2.1, 1.69, 9.8], [8.45, 9.5, 2.92], [8.91, 6.15, 3.87], [1.43, 10.7, 7.81], [5.86, 4.49, 1.35], [6.16, 5.89, 8.9], [8.44, 4.09, 9.19], [7.04, 0.04, 4.88], [4.05, 1.0, 0.74], [4.67, 6.67, 0.15], [5.89, 2.38, 10.52], [0.32, 7.27, 4.26], [3.28, 5.81, 2.28], [6.3, 7.02, 2.25], [3.98, 10.97, 9.23], [2.77, 10.75, 2.85], [8.68, 8.59, 5.42], [1.97, 2.9, 7.13], [3.13, 5.11, 9.67], [4.71, 1.81, 6.94], [9.93, 9.31, 10.6], [1.02, 2.73, 4.11], [10.12, 1.46, 9.39], [0.44, 7.67, 9.27], [0.45, 4.17, 10.56], [7.05, 0.81, 8.8], [5.54, 10.49, 2.97], [9.07, 1.39, 1.83], [7.74, 6.34, 0.0], [7.55, 2.44, 6.47], [3.8, 2.93, 3.33], [2.51, 0.68, 5.66], [9.82, 9.78, 8.03]], "Zr": [[0.05, 10.73, 9.35], [1.04, 10.98, 2.04], [10.19, 9.08, 4.2], [4.82, 2.73, 1.43], [0.63, 1.21, 5.31], [5.79, 0.27, 10.27], [10.33, 2.75, 2.72], [7.5, 0.44, 2.71], [8.94, 6.29, 6.06], [0.53, 8.26, 0.4], [3.06, 1.11, 7.74], [2.29, 4.3, 3.39]]}}, "density": {"method": "The volume that VASP's r²SCAN+rVV10 gave after the learned potential's quench.", "known_error": "It was 4% from the measured density (root mean square) in 45 oxide glasses and dense films.", "g_per_cm3": 4.67}, "thermal_conductivity": {"method": "Calculated by the harmonic theory of Allen and Feldman, in r²SCAN+rVV10 without spin, by our plane-wave PAW DFT code. That relaxed the cell's atoms again at its volume, to 0.003 eV/Å, and found its force constants by perturbation theory, at 500 eV and Γ. They were interpolated to 4×4×4 wavevectors, with the long-ranged forces of the Born charges. A mode's diffusivity sums its couplings to the others by the heat flux, and we gave that sum's delta function a Gaussian's standard deviation of 1.2 meV, which is four spacings of the lower half of the modes. The modes have Bose–Einstein statistics, and the structure is frozen at every temperature. Anharmonicity, the long free paths of sound waves, any electrons' heat and a film's interfaces are left out.", "known_error": "It usually reads low, and it failed its check on films. For about 55 bulk oxide glasses at room temperature, it gave a median 0.8 of the measured value, and 0.65 to 1.1 for eight in ten. About a quarter of those were measured as diffusivities, which we multiplied by our own heat capacities. For 19 oxide and nitride films the median was 0.8 too, but that range was 0.5 to 1.6, and it predicted the changes between one laboratory's films no better than assuming none. In–Zn and In–Ga–Zn oxides read 0.45 to 0.75, and no oxide of Hf or Zr could be checked. Other temperatures are nearly unchecked, and the cold values can be much lower still, as Si₃N₄'s was at 100 K.", "at_300_k_w_per_m_k": 0.909, "along_x_y_and_z_at_300_k_w_per_m_k": [0.944, 0.846, 0.937], "by_temperature_w_per_m_k": {"100 K": 0.409, "150 K": 0.596, "200 K": 0.735, "250 K": 0.836, "300 K": 0.909, "400 K": 1.0, "500 K": 1.05, "600 K": 1.08}}, "dielectric_response": {"method": "Perturbation theory in r²SCAN+rVV10 by our DFT code, on a shifted 2×2×2 mesh, with the ions' part from the harmonic modes at Γ. One soft mode can dominate that part in a cell.", "known_error": "These weren't themselves checked against measurements. In 356 oxide cells both constants were a median 2% above those of a method in VASP, whose static constant erred by about 25% against measured oxides. That one was 1.6 to 1.8 times too high for five of nine films with much La or Zr, and only 0.4 to 0.6 of the four highest measured constants, those of Nb₂O₅, SrTa₂O₆, LaLuO₃ and a bismuth borate.", "electronic_dielectric_constant": 3.95, "static_dielectric_constant": 17.6, "mean_born_charges_e": {"Al": 2.78, "La": 4.11, "N": -2.64, "O": -2.3, "Zr": 4.75}}, "run_times": ["r²SCAN+rVV10 relaxation, perturbation theory with a field and Allen–Feldman sums in our DFT code (102 atoms): 449 s on 16 vCPUs (AMD EPYC)."]}